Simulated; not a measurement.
{"formula": "Ba6PtS", "space_group": "R-3", "property": "orbital make-up of the electronic states", "method": {"name": "r²SCAN, with Löwdin's projections of the states", "program": "our DFT code", "known_error": "In our tests on 61 crystals, our DFT code and VASP agreed within 0.05 eV on a centre and 1 point on a share nine times in ten, but another choice of orbitals often changes a share by 10 to 60% of itself, and typically moves a centre by 0.1 eV, or by 0.3 for an early metal's d and 0.7 for a metal's p."}, "notes": ["Our DFT code projects the states on free atoms' orbitals, made orthogonal by Löwdin's method, and our own script averages over energy, so counts and shares are approximate.", "A shell's centre is the mean energy of the middle 80% of its filled states, over all its element's atoms, and its marks are the means around their 10% and 90% points. Its count includes its share of the bonds, so a formally empty shell has one too.", "Energies are from the Fermi level, and states are counted down to −12 eV, or −17 for Ba 5p and S 3p. A shell may have gaps between its marks, so its centre is a mean and needn't be a level. Weight in a distant band can pull a mark far out, and the centre too.", "Densities of states are of both spins, and are converged to about 5%, except beside narrow peaks and in dips. Those at the Fermi level are averaged over about 0.1 eV, so beside a steep edge they take in its tail.", "The rest of the states lies in shells that aren't named, such as most elements' outer s, or in no orbital, as between the atoms. Most metals' empty p shells aren't projected on, so their neighbours' counts and shares take in part of that weight.", "The empty d shell of Ba is projected on for the shares, and not for the counts.", "The d shell of Ba is wide enough to take in part of the neighbours' states, so its weight at the Fermi level can be too high.", "These states are calculated without spin–orbit coupling, which would split Ba 5p and Pt 5d."], "values": {"filled_shells": {"Ba 5p": {"electrons_per_atom": 6.0, "centre_eV": -14.52, "lower_mark_eV": -14.8, "upper_mark_eV": -14.4}, "Pt 5d": {"electrons_per_atom": 9.5, "centre_eV": -2.97, "lower_mark_eV": -3.1, "upper_mark_eV": -2.8}, "S 3p": {"electrons_per_atom": 5.5, "centre_eV": -3.62, "lower_mark_eV": -3.9, "upper_mark_eV": -2.8}}, "states_at_the_fermi_level_per_eV_per_atom": 0.39, "mean_states_per_eV_per_atom_in_ranges_from_the_fermi_level": {"−1.5 to 0 eV": 0.64, "−0.3 to 0 eV": 0.64, "0 to 0.3 eV": 0.78, "0 to 1.5 eV": 1.3}, "shares_at_the_fermi_level_percent": {"Ba 5d": 72, "S 3p": 2, "Pt 5d": 1, "the rest": 25}, "states_at_the_fermi_level_per_eV_per_atom_of_its_element": {"Ba 5d": 0.37, "Pt 5d": 0.045, "S 3p": 0.059}}, "structure": {"cell": {"a": 7.915, "c": 22.496}, "sites": [["Ba", "18f", 0.0004, 0.3499, 0.7482], ["Pt", "3a", 0, 0, 0], ["S", "3b", 0, 0, 0.5]], "relaxed_in": "r²SCAN", "starting_structure": "a calculated one from the Alexandria database"}, "ground_state": {"method": "r²SCAN", "program": "our DFT code", "energy_above_hull_meV_per_atom": null, "magnetic_order": "ferrimagnetic", "kind_of_order_is_decided_in_this_method": false}, "notes_on_the_results": {"notes": ["Within 1.5 eV of the Fermi level the density of states, per eV and atom and averaged over about 0.1 eV, is highest (1.68) at +0.95 eV. Within 1.5 eV of the Fermi level it is lowest (0.21) at the lower end of that range.", "The remaining notes are on the crystal's structure and ground state.", "The magnetic order is undecided, since the lowest states are too close to rank with confidence. The spin density's absolute value adds up to 3.01 μB per formula unit, and the moments within atomic spheres, without their signs, to 0.14. Before it's relaxed, this state lies 18.1 meV per atom below the one without spin. DFT often gives a metal weak moments that the real one lacks, so this one's may not be real.", "The lowest antiferromagnetic state lies 2.7 meV per atom above this one, with the full k-points and before either is relaxed.", "The energy above the hull has no value, since the competing phases weren't searched for spins that no one atom holds, which could lower them too."]}, "run_times": {"this_property": ["Our DFT code, r²SCAN single point with density of states, 2 runs (8 atoms, 6×6×6 k-mesh, 10×10×10 k-mesh for the density of states, spin-polarised): 14 to 17 min each on 4 vCPUs (Intel Xeon).", "Our DFT code, r²SCAN single point with density of states, 2 runs (8 atoms, 6×6×6 k-mesh, 10×10×10 k-mesh for the density of states, spin-polarised): 3.3 to 7.8 min each on 16 vCPUs (Intel Xeon).", "Together these used 5.1 vCPU-hours.", "Of these, the runs added for the analysis of the shells (methods run: r²SCAN) used 1.8 vCPU-hours.", "Of these, the runs added for the analysis of the Fermi level (methods run: r²SCAN) used 3.2 vCPU-hours.", "A calculation may also rest on runs that weren't added for it."]}}